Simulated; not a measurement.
{"formula": "TiCu4Zn5", "space_group": "P4/mmm", "property": "Bader charges", "method": {"name": "r²SCAN, with Bader's analysis of the density", "program": "our DFT code", "known_error": "In our tests on over 100 crystals, our DFT code's and VASP's mean charges of an element differed by 0.01 e in the median, and by about 0.3 e at most, in perchlorates, where our DFT code's match a calculation with all the electrons."}, "notes": ["Sites are numbered by element in the order of the structure's list, and are given only where an element's atoms differ by 0.05 e or more.", "A Bader charge is not an oxidation state: in a salt it's usually smaller, and in an alloy it also counts how the atoms share the space.", "Our own script averages the atoms' charges, and gives any maximum of the density on a bond between two like atoms of a non-metal or metalloid to those atoms.", "Electrons between the atoms, as in an electride, count as an atom's unless the density has a maximum there.", "The remaining notes are on the crystal's structure and ground state.", "r²SCAN can give a metal moments that are too large, or that the real one lacks, and can choose the wrong order."], "caution": "The crystal's structure or ground state is in some doubt; see the notes after the results.", "values": {"mean_charges_e": {"Ti": 1.03, "Cu": -0.18, "Zn": -0.06}, "charges_of_unlike_sites_e": {"Zn1": 0.17, "Zn2": -0.41, "Zn3": 0.17}, "mean_basin_volumes_Å3": {"Ti": 12.2, "Cu": 12.7, "Zn": 13.4}}, "structure": {"cell": {"a": 2.846, "c": 16.08}, "sites": [["Ti", "1a", 0, 0, 0], ["Cu", "2g", 0, 0, 0.2138], ["Cu", "2g", 0, 0, 0.405], ["Zn", "1d", 0.5, 0.5, 0.5], ["Zn", "2h", 0.5, 0.5, 0.1188], ["Zn", "2h", 0.5, 0.5, 0.3091]], "relaxed_in": "r²SCAN", "starting_structure": "a calculated one from the Alexandria database"}, "ground_state": {"method": "r²SCAN", "program": "our DFT code", "energy_above_hull_meV_per_atom": 14, "magnetic_order": "antiferromagnetic", "kind_of_order_is_decided_in_this_method": false}, "notes_on_the_results": {"notes": ["The remaining notes are on the crystal's structure and ground state.", "The magnetic order is undecided, since the lowest states are too close to rank with confidence."]}, "run_times": {"this_property": ["Our DFT code, r²SCAN single point with Bader charges, 2 runs (20 atoms, 512 k-points, spin-polarised): 59 to 81 s each on 16 vCPUs (AMD EPYC)."]}}